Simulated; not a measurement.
{"formula": "Ca2CuIrO6", "space_group": "C2/m", "property": "orbital make-up of the electronic states", "method": {"name": "r²SCAN+U (U = 3 eV on Cu), with Löwdin's projections of the states", "program": "our DFT code", "known_error": "In our tests on eleven compounds of Cr to Ni, VASP's U, which acts on other orbitals than our DFT code's, gave the d states 1 to 9 points more of the valence edge, in one made the lowest empty state another band's, and moved the d states' centre up by up to 0.4 eV and the anion's p down by up to 0.6 in the five where those were compared, while another choice of orbitals often changes a share by 10 to 60% of itself."}, "notes": ["Our DFT code projects the states on free atoms' orbitals, made orthogonal by Löwdin's method, and our own script averages over energy, so counts and shares are approximate.", "A shell's centre is the mean energy of the middle 80% of its filled states, over all its element's atoms, and its marks are the means around their 10% and 90% points. Its count includes its share of the bonds, so a formally empty shell has one too.", "What a shell has below the lowest energy that is counted, as in the 2s bands of N, O and F, is left out, so its count can be short.", "Energies are from the valence-band top, and states are counted down to −12 eV. A shell may have gaps between its marks, so its centre is a mean and needn't be a level. Weight in a distant band can pull a mark far out, and the centre too.", "The U lowers the filled states of the shell that it acts on and raises the empty ones, so these figures depend on its size.", "The shares of the highest filled and the lowest empty state are means over any states that are degenerate with them. Those within 0.3 eV can differ, since a flatter band nearby can outweigh that state.", "The rest of the states lies in shells that aren't named, such as most elements' outer s, or in no orbital, as between the atoms. Most metals' empty p shells aren't projected on, so their neighbours' counts and shares take in part of that weight.", "The empty d shell of Ca is projected on for the shares, and not for the counts.", "The d shell of Ca is wide enough to take in part of the neighbours' states, so its weight in the filled states can be too high.", "These states are calculated without spin–orbit coupling, which would split Ir 5d.", "The remaining notes are on the crystal's structure and ground state.", "With spin–orbit coupling a gap in r²SCAN+U is usually too narrow, so it needn't be nearer the real one than the gap without.", "The magnetic orders were compared without spin–orbit coupling, which is strong on Ir, and can change which is lowest.", "r²SCAN+U can choose the wrong magnetic order, or give one to a crystal that really has none.", "Where Cu is beyond divalent, the gap and the moments can be false: r²SCAN with a U gave both to LaCuO₃, whose films are paramagnetic metals (Wang et al., arXiv:2504.07369, 2025)."], "caution": "The crystal's structure or ground state is in some doubt; see the notes after the results.", "structure": {"cell": {"a": 9.795, "b": 5.315, "c": 5.299, "beta": 121.13}, "sites": [["Ca", "4i", 0.2465, 0, 0.7196], ["Cu", "2a", 0, 0, 0], ["Ir", "2d", 0, 0.5, 0.5], ["O", "4i", 0.2847, 0, 0.1809], ["O", "8j", 0.0624, 0.2478, 0.3136]], "relaxed_in": "r²SCAN+U (U = 3 eV on Cu)", "starting_structure": "a calculated one from the Alexandria database"}, "values": {"filled_shells": {"Cu 3d": {"electrons_per_atom": 9.2, "centre_eV": -3.7, "lower_mark_eV": -5.7, "upper_mark_eV": -1.6}, "Ir 5d": {"electrons_per_atom": 6.0, "centre_eV": -5.01, "lower_mark_eV": -6.9, "upper_mark_eV": -0.3}, "O 2p": {"electrons_per_atom": 5.1, "centre_eV": -2.91, "lower_mark_eV": -6.2, "upper_mark_eV": -0.8}}, "shares_within_0.3_eV_of_the_valence_band_top_percent": {"O 2p": 59, "Ir 5d": 32, "Cu 3d": 3, "Ca 3d": 3, "the rest": 3}, "shares_within_0.3_eV_of_the_conduction_band_bottom_percent": {"Ir 5d": 46, "O 2p": 43, "Cu 3d": 4, "Ca 3d": 3, "the rest": 4}, "shares_of_the_highest_filled_state_percent": {"O 2p": 60, "Ir 5d": 32, "Cu 3d": 4, "Ca 3d": 2, "the rest": 2}, "shares_of_the_lowest_empty_state_percent": {"Ir 5d": 51, "O 2p": 39, "Ca 3d": 3, "Cu 3d": 2, "the rest": 5}}, "ground_state": {"method": "r²SCAN+U", "program": "our DFT code", "energy_above_hull_meV_per_atom": 29, "magnetic_order": "antiferromagnetic"}, "notes_on_the_results": {"notes": ["The remaining notes are on the crystal's structure and ground state.", "The crystal lies 29 meV per atom above another structure of this formula, one from the Materials Project in space group P-1.", "In rougher runs, whose k-points may differ, another magnetic order lies only 2.9 meV per Cu or Ir atom above the one that is given, and has a gap in r²SCAN+U that is about 0.3 eV narrower.", "In its magnetic order, a distortion shifts atoms by up to 0.02 Å, which is averaged out in the structure that is given.", "The electrons with a U may settle in several states, and this is the lowest that a search found in this cell.", "The crystal has moments on Ir, which has no U, and in our tests on such compounds the gap in r²SCAN+U was typically a third of HSE06's."]}, "run_times": {"this_property": ["Our DFT code, r²SCAN+U single point with density of states, 2 runs (20 atoms, 168 k-points, 924-point k-mesh for the density of states, spin-polarised): 13 to 19 min each on 16 vCPUs (Intel Xeon).", "Of these, the runs added for the analysis of the shells (methods run: r²SCAN+U) used 3.4 vCPU-hours.", "Of these, the runs added for the analysis of the band edges (methods run: r²SCAN+U) used 5.2 vCPU-hours.", "A calculation may also rest on runs that weren't added for it."]}}